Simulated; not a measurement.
{"film": "amorphous In–Ga–Zn oxide (In:Ga:Zn = 1:3:6)", "defect": "an oxygen vacancy", "method": "Plane-wave PAW DFT in VASP 6.6.1, with the potentials In_d, Ga_d_GW, Zn, O and H, at 450 eV, in a periodic amorphous cell of about 72 metal atoms, made self-consistent at the one k-point (¼, ¼, ¼). Each run begins with a rough one in PBEsol, which in a charged cell gives a BRMIX warning, as it starts from neutral atoms. Every run is a single point at a structure that r²SCAN relaxed in our DFT code, in a cell that a learned potential had quenched. A defect's structure is a minimum from a search about one site. It needn't be the lowest there, nor its charge the stable one. The cell has one defect for about 100 O, and a uniform background cancels any charge. Its O are matched to the perfect film's by the least movement, which also names any vacant site, and a distance from the defect is from the nearest of that site and its H. r²SCAN and LAK are meta-GGAs, and HSE06 is a screened hybrid. A shift is a core electron's binding energy, as XPS sees it, less its element's mean in the perfect cell. An initial-state shift has no hole, and is that of the depth of r²SCAN's 1s level, for the metals too. A shift with the hole comes from the cost in total energy of taking an electron from one atom's O 1s, In 3d, Ga 2p or Zn 2p shell and out of the cell, while the valence electrons relax, without spin, and the atoms and the other core electrons are held. That cost less the 1s level's depth is set against its mean over eight O, or two atoms of that metal, drawn at random from the perfect cell, and the difference is added to the initial-state shift. A defect's cell is aligned with the perfect one on the levels of the half of the atoms that lie furthest from the defect. The atoms described are any hydroxyl's O, the nearest metal to any H on metal and, where electrons are trapped, the nearby metal or pair of metals whose spheres gain most s electrons in r²SCAN. Beside an H, those must also match the metals that hold the electrons in our DFT code. If that leaves no O or no metal, the most changed one is added, which is that within 4 Å whose 1s level the defect moves most, up or down. In, Ga and Zn count as bonded to O within 2.65, 2.35 and 2.5 Å, and to H within 2.45, 2.2 and 2.25, and H to O within 1.3.", "film's_making": "The film is modelled by 8 cubic, periodic and stoichiometric cells of 154 atoms, with no surface and no hydrogen of their own. A learned potential cooled each from a melt, at 10 K/ps from 1,900 to 700 K, at no pressure. r²SCAN relaxed the cells to zero pressure, though a cube keeps a shear stress of about 1 GPa, and aged them: it put a vacancy (neutral, and +2) or a proton at each O, or a hydride beside each metal atom, relaxed, undid that and relaxed again, and kept any form that was over 0.04 eV lower with no O–O or metal–metal bond. A wider search can still find lower ones. A sputtered or ALD film isn't made so, and its structure may differ.", "known_errors": "An initial-state shift can have the wrong sign beside a defect: in our first 450 or so defects, r²SCAN's hole added 0.4 to 1.0 eV at a hydroxyl, and took 0.3 to 1.0 eV from a metal with trapped electrons, 0.2 ± 0.1 from a hydride's metal and 0.1 ± 0.2 from an O beside a vacancy. Beside a charged defect that was alone, with no free carriers, the shifts would be roughly 0.2 eV higher for each positive charge and lower for each negative one, which can be 100% of them, and that isn't added. The few drawn atoms leave the zero of the shifts with a hole unsure by about 0.04 eV, or 8% of a shift of 0.5 eV. In five defects' cells, a cutoff of 600 eV or four k-points moved r²SCAN's shifts by at most 0.01 eV, or 2% of their mean size. Between gases, such shifts were within about 5% of those of PySCF with all electrons, though each metal had only two or three gases. No larger cell was tried, and no second code has repeated a film.", "lab_check": "Against hydroxyls' measured O 1s shifts in eight crystalline hydroxides and oxyhydroxides, r²SCAN's were 14% (0.16 eV) off on average, mostly too small, which passes our bar of 25%. LAK's and HSE06's were 12% off. In amorphous InGaZnO₄, ZnGa₂O₄ and ZnAl₂O₄, seven separations of O 1s from a metal's line, less the same in that metal's own oxide, were 92% (0.23 eV) off in r²SCAN, which misses that bar, though the sources themselves scatter by 0.1 to 0.3 eV. The shifts of metal–metal bonds in GaSe and InSe had the right sign and were 33% too small, but are too few for a test. No shift at a vacancy or a hydride was checked.", "series": "XPS shifts: oxygen vacancies in amorphous In–Ga–Zn oxide (In:Ga:Zn = 1:3:6)", "cell": {"name": "cell 2, site 146", "atoms_with_no_defect": "In7 Ga21 Zn42 O84", "side_Å": 12.38, "film's_density_g/cm³": 5.44}, "charge": "0", "metals_about_the_vacant_site_in_the_perfect_film": "GaZn2", "atoms_within_4_Å_of_the_defect_or_described_below,_by_their_numbers_in_this_cell,_xyz_in_Å": "the vacant site: 0.00 0.00 0.00; Zn 64: 0.37 -1.46 -0.40; Ga 8: 0.68 0.84 -1.18; Zn 48: -0.38 -0.40 2.13; Zn 57: -0.92 2.26 0.85; O 136: 0.16 -2.12 1.66; O 144: 1.09 2.17 1.41; O 110: -2.14 -0.75 -1.70; O 116: 0.09 2.66 -1.12; O 101: -1.57 1.03 2.25; O 99: 2.56 1.07 -1.20; O 113: 2.44 -1.88 0.17; O 141: 0.37 0.71 -3.07; O 71: -0.34 -2.99 -1.33; Ga 26: -3.16 0.45 -0.82; O 103: -2.48 2.12 -0.50; O 90: -2.41 -2.59 0.87; In 1: 3.66 -0.03 0.18; O 93: 0.76 0.34 3.58; Ga 24: 2.02 1.48 2.79; Ga 11: 1.96 -2.71 1.76; Zn 39: -1.57 -0.07 -3.46; In 0: -2.47 -2.82 -1.20; O 98: 3.29 0.30 2.18", "atoms": [{"line": "O 1s of atom 136", "is": "the most changed O within 4 Å", "neighbours_(and_how_many_O_each_metal_has)": "Zn at 1.86 Å (3 O), Ga at 1.89 Å (4 O), Zn at 1.95 Å (3 O), Zn at 2.17 Å (3 O)", "from_the_defect_Å": 2.7, "in_the_perfect_film": "Ga at 1.87 Å (4 O), Zn at 1.92 Å (3 O), Zn at 1.95 Å (4 O), Zn at 2.14 Å (4 O)", "moved_from_there_Å": 0.12, "initial-state_shift_in_r²SCAN_eV": 0.64, "of_which_the_change_from_the_perfect_film_eV": 0.39, "shift_with_the_hole_eV": {"r²SCAN": 0.55, "LAK": 0.52, "HSE06": 0.55}}, {"line": "Ga 2p of atom 8", "is": "a metal with a share of the trapped electrons", "neighbours": "O at 1.90, 1.92 and 1.92 Å; nearest metal Zn at 2.45 Å", "from_the_defect_Å": 1.6, "in_the_perfect_film": "O at 1.79, 1.84, 1.84 and 1.88 Å; nearest metal Zn at 2.94 Å", "moved_from_there_Å": 0.29, "s_electrons_gained_in_r²SCAN": 0.1, "initial-state_shift_in_r²SCAN_eV": 0.07, "of_which_the_change_from_the_perfect_film_eV": 0.12, "shift_with_the_hole_eV": {"r²SCAN": -0.45, "LAK": -0.45, "HSE06": -0.51}}, {"line": "Zn 2p of atom 64", "is": "a metal with a share of the trapped electrons", "neighbours": "O at 1.92, 2.17 and 2.19 Å; nearest metal Ga at 2.45 Å", "from_the_defect_Å": 1.56, "in_the_perfect_film": "O at 1.87, 1.90, 2.10 and 2.14 Å; nearest metal Ga at 2.82 Å", "moved_from_there_Å": 0.37, "s_electrons_gained_in_r²SCAN": 0.06, "initial-state_shift_in_r²SCAN_eV": 0.92, "of_which_the_change_from_the_perfect_film_eV": 0.54, "shift_with_the_hole_eV": {"r²SCAN": 0.3, "LAK": 0.25, "HSE06": 0.27}}], "other_atoms_within_4_Å": {"columns": "the atom (and its neighbours), its distance from the defect in Å, its initial-state shift in r²SCAN, and the change in that from the perfect film, in eV", "rows": ["Zn 48 (3 O, was 4 O) 2.20 0.94 1.03", "Zn 57 (5 O) 2.58 -0.30 0.14", "O 144 (GaZn2) 2.81 -0.77 0.10", "O 110 (InGaZn) 2.83 -0.33 0.10", "O 116 (InGa2Zn) 2.89 0.19 -0.11", "O 101 (Zn4) 2.93 -0.04 0.38", "O 99 (InGa2) 3.02 0.26 -0.29", "O 113 (InGaZn2) 3.09 0.40 -0.16", "O 141 (GaZn3) 3.18 -0.16 -0.21", "O 71 (InZn2) 3.29 -0.08 -0.29", "Ga 26 (4 O) 3.29 -0.03 -0.01", "O 103 (Ga2Zn2) 3.30 0.17 0.00", "O 90 (InGaZn) 3.64 -0.43 0.00", "In 1 (5 O) 3.66 0.13 -0.09", "O 93 (GaZn3) 3.68 -0.03 0.14", "Ga 24 (4 O) 3.75 -0.40 0.06", "Ga 11 (4 O) 3.77 0.10 0.05", "Zn 39 (5 O) 3.79 -0.30 -0.02", "In 0 (5 O) 3.93 -0.07 -0.02", "O 98 (InGaZn) 3.95 -0.36 -0.02"]}, "initial-state_shifts_in_r²SCAN_of_the_cell's_83_O": {"mean_change_from_the_perfect_film_of_the_13_within_4_Å_eV": 0.0, "greatest_eV": {"here": 0.83, "at_the_same_sites_in_the_perfect_film": 0.78}, "number_over_+0.8_eV": {"here": 1, "at_the_same_sites_in_the_perfect_film": 0}}, "mean_seconds_for_one_hole_on_16_vCPUs,_with_the_last_two_starting_from_r²SCAN's_orbitals": {"the start in PBEsol": 196, "r²SCAN": 232, "LAK": 307, "HSE06": 2044}, "run_times": ["r²SCAN ground state, with core levels and field gradients, in VASP, 2 runs (153 to 154 atoms): 350 to 357 s each on 16 vCPUs (AMD EPYC, Intel Xeon).", "single points with a core hole in r²SCAN, then LAK, then HSE06, in VASP, 3 runs (153 atoms): 2,399 to 3,217 s each on 16 vCPUs (AMD EPYC, Intel Xeon).", "LAK ground state, with core levels and field gradients, in VASP (153 atoms): 596 s on 16 vCPUs (Intel Xeon).", "HSE06 ground state, with core levels and field gradients, in VASP (153 atoms): 2,053 s on 16 vCPUs (AMD EPYC)."]}